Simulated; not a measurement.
{"material": "amorphous Cu₅₉B₂₁Pd₁₃Zr₇", "nominal_atomic_percent": {"B": 21.0, "Cu": 59.0, "Pd": 13.0, "Zr": 7.0}, "how_its_cells_were_made": "The learned potential PET-MAD-S 1.6 cooled 6 melts of about 100 atoms (starting temperature 2800 to 3300 K) at 77 to 90 K/ps, with its pressure corrected to DFT's, to 45% of their starting temperature, and then to 300 K in a few ps. VASP, in r²SCAN at one k-point, without spin, then relaxed each glass's atoms and volume at 0 K. So fast a quench leaves more disorder than a real glass has, and the composition may really crystallise or unmix.", "cell": "Number 3 of 6. One cell's values scatter about the glass's.", "atoms_in_the_cell": {"B": 21, "Cu": 59, "Pd": 13, "Zr": 7}, "structure": {"method": "A learned potential's quench, relaxed in r²SCAN by VASP.", "cubic_cell_side_angstrom": 10.564, "positions_angstrom": {"B": [[6.29, 3.68, 0.54], [1.38, 5.58, 6.97], [3.18, 0.24, 9.03], [5.46, 7.14, 5.14], [10.34, 8.83, 4.88], [5.34, 4.97, 1.04], [4.89, 2.64, 7.33], [10.12, 3.02, 10.47], [1.88, 7.16, 7.69], [7.15, 5.07, 8.05], [10.28, 0.45, 8.47], [3.81, 2.31, 2.98], [0.11, 1.65, 9.6], [1.65, 8.15, 9.0], [2.85, 5.64, 7.9], [0.34, 10.36, 4.51], [0.94, 0.46, 3.02], [1.14, 8.17, 0.06], [8.92, 6.15, 2.43], [8.64, 4.49, 2.86], [1.42, 5.17, 5.27]], "Cu": [[0.69, 7.07, 5.53], [3.64, 0.81, 0.79], [4.03, 5.16, 2.54], [3.14, 6.83, 5.97], [1.92, 2.03, 2.11], [10.02, 4.68, 1.16], [5.22, 0.76, 2.79], [6.27, 3.64, 6.18], [3.74, 6.84, 9.28], [1.62, 1.45, 8.12], [0.01, 3.81, 5.88], [9.11, 6.74, 10.42], [7.75, 9.18, 9.87], [6.04, 5.73, 9.79], [4.69, 5.13, 5.03], [10.43, 1.09, 1.1], [7.04, 8.36, 5.82], [9.26, 7.93, 6.44], [8.66, 10.21, 5.11], [3.87, 2.24, 9.22], [2.0, 6.26, 3.57], [3.52, 4.59, 9.82], [10.05, 8.3, 8.79], [7.59, 1.05, 3.28], [4.81, 4.96, 7.67], [1.72, 2.9, 10.27], [7.93, 1.99, 5.45], [3.44, 8.79, 7.72], [9.79, 5.69, 7.44], [1.81, 8.74, 3.89], [1.16, 10.22, 9.7], [0.13, 7.13, 1.8], [5.76, 9.63, 0.88], [8.41, 3.6, 7.27], [5.96, 9.56, 7.5], [5.38, 0.28, 9.37], [3.89, 9.16, 2.32], [5.27, 7.23, 7.22], [7.07, 5.92, 6.15], [7.43, 5.39, 1.23], [9.89, 9.19, 0.44], [10.42, 5.24, 3.75], [4.04, 3.18, 1.13], [0.09, 3.43, 8.36], [1.86, 4.57, 1.5], [6.51, 1.35, 7.34], [8.65, 4.48, 9.57], [8.35, 4.33, 4.87], [8.06, 7.93, 1.6], [7.94, 0.05, 1.18], [5.33, 7.09, 1.28], [1.56, 9.68, 1.58], [9.92, 1.59, 6.75], [9.02, 7.5, 4.01], [5.66, 8.18, 9.51], [4.18, 7.22, 3.6], [2.99, 0.38, 3.63], [6.17, 0.3, 5.23], [6.06, 1.65, 0.69]], "Pd": [[4.3, 9.14, 5.24], [6.78, 6.21, 3.63], [1.51, 1.42, 5.36], [8.34, 2.76, 1.41], [2.38, 3.73, 3.99], [9.64, 9.76, 2.85], [2.63, 7.04, 1.23], [4.49, 2.27, 4.98], [8.52, 10.09, 7.61], [3.4, 9.14, 10.26], [6.27, 3.26, 8.99], [7.72, 7.11, 8.31], [3.85, 0.66, 7.09]], "Zr": [[2.71, 3.55, 6.79], [6.17, 3.46, 3.08], [8.31, 1.52, 9.44], [6.48, 9.0, 3.36], [10.02, 2.38, 3.61], [1.02, 5.82, 9.61], [0.98, 9.62, 6.81]]}}, "density": {"method": "The volume that VASP's r²SCAN gave after the learned potential's quench.", "known_error": "Against 31 measured amorphous metals it was 3% high on average, and its root-mean-square error in a change was 9%.", "g_per_cm3": 8.45}, "resistivity": {"method": "Calculated by the Kubo–Greenwood formula, in r²SCAN without spin, by our plane-wave PAW DFT code, at 500 eV on a shifted 3×3×3 mesh. The formula's delta function is broadened to a half-width of 0.1 eV at 1/e of its height. The conductivity is averaged over the axes. The structure is VASP's relaxed one, with no thermal motion, so the temperature enters only by the Fermi function. Spin–orbit coupling, localisation beyond the cell, and a real sample's impurities, voids and surfaces are left out.", "known_error": "It narrowly missed our bar on 93 measured amorphous metals with under 40% of Mn, Fe and Co. It was about 10% low on average, and the root-mean-square error of the logarithm was 26% (32% among films), against 53% for one constant. By a split made afterwards, the 71 that are based on transition metals give 21% against 28%, with 83% of clearly different pairs in the right order, where our bar is 85%. All ten that measure over 300 µΩ cm came out at 0.4 to 0.7 of that. Only one of the 93 held nitrogen, and none was a boride or phosphide of an early transition metal.", "at_300_k_microohm_cm": 156.0, "at_other_broadenings_microohm_cm": {"0.05 eV": 173.0, "0.2 eV": 152.0, "0.4 eV": 147.0}, "notes_on_the_results": {"cautions": ["Among the checked alloys that were calculated at 100 to 200 µΩ cm, one constant did as well as this method (22%), so a small difference from another such alloy may not be real."]}}, "density_of_states": {"method": "Our sums over the same levels, in r²SCAN without spin, by our plane-wave PAW DFT code, each broadened by exp(−x²/s²) with s = 0.15 eV, and counting both spins.", "known_error": "It wasn't checked against measurements. A measured Sommerfeld coefficient is larger than the bare one, by the electrons' coupling to vibrations and spins.", "at_the_fermi_level_per_ev_and_atom": 0.33}, "run_times": ["r²SCAN ground state and Kubo–Greenwood sums in our DFT code (100 atoms): 210 s on 16 vCPUs (AMD EPYC)."]}